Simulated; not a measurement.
{"series": "dissociative adsorption, as the crystal changes (reaction: GeCl₄(g) → GeCl₃* + Cl*; face: (001)-2×1; cover of the other sites: none; site: whichever two nearby dimer atoms give the lowest path)", "what_changes": "the crystal", "about": "These values are gathered from the members' own records, and the series may have further members that aren't given here. A pair of members is compared in the methods that have both. The methods disagree on it if two put it in opposite orders, each by more than any stated margin, and it's otherwise too close to tell if one is within that margin. Signs are counted likewise. A percentage is null where the mean size is within the margin. Agreement between methods doesn't show that they're right.", "quantities": [{"quantity": "the barrier from the lowest earlier minimum on the surface to the saddle, in eV", "methods_and_checks": ["Plane-wave PAW DFT on slabs in the DFT code, with no zero-point terms. A learned potential proposed the structures, r²SCAN+rVV10 converged them, and any other method is a single point on those. This sort of step missed our check against measurements. Against 3 measured activation energies of hydrides' and HCl's sticking on Si(001) and Ge(001), with zero-point terms added and the lowest of our mechanisms for each, r²SCAN+rVV10 was off by 0.33 eV on average (98% of their mean size), and too low in each. On the same structures the error was 0.26 eV (77%) in HSE06-D3(BJ), 0.21 eV (62%) in rev-vdW-DF2, 0.19 eV (57%) in RPBE. An apparent activation energy of sticking is only a rough measure of the saddle's energy from the gas. RPBE has no dispersion term, so can put a state that dispersion binds, as it does a large adsorbed molecule, far too high. The methods' agreement is therefore also counted without it."], "members": [{"member": "Ge, at whichever two nearby dimer atoms give the lowest path (bare Ge and bare Ge)", "note": "Its own record lists a doubt.", "r²SCAN+rVV10": 0.19, "HSE06-D3(BJ)": 0.2, "rev-vdW-DF2": 0.16, "RPBE": 0.18}, {"member": "Si, at whichever two nearby dimer atoms give the lowest path (bare Si and bare Si)", "note": "Its own record lists a doubt.", "r²SCAN+rVV10": 0.17, "HSE06-D3(BJ)": 0.15, "rev-vdW-DF2": 0.12, "RPBE": 0.17}], "agreement": {"margin": 0.03, "all methods but RPBE": {"on_each_member's_sign": {"agree": 2, "disagree": 0}, "on_each_pair's_order": {"agree": 0, "disagree": 0, "too_close_to_tell": 1}}, "all methods": {"on_each_member's_sign": {"agree": 2, "disagree": 0}, "on_each_pair's_order": {"agree": 0, "disagree": 0, "too_close_to_tell": 1}}, "HSE06-D3(BJ) against r²SCAN+rVV10": {"on_each_member's_sign": {"agree": 2, "disagree": 0}, "on_each_pair's_order": {"agree": 0, "disagree": 0, "too_close_to_tell": 1}, "mean_difference": -0.005, "mean_absolute_difference_as_percent_of_the_mean_size": 8.3, "mean_absolute_difference_in_changes_between_members_as_percent_of_their_mean_size": null}, "rev-vdW-DF2 against r²SCAN+rVV10": {"on_each_member's_sign": {"agree": 2, "disagree": 0}, "on_each_pair's_order": {"agree": 0, "disagree": 0, "too_close_to_tell": 1}, "mean_difference": -0.04, "mean_absolute_difference_as_percent_of_the_mean_size": 22.2, "mean_absolute_difference_in_changes_between_members_as_percent_of_their_mean_size": null}, "RPBE against r²SCAN+rVV10": {"on_each_member's_sign": {"agree": 2, "disagree": 0}, "on_each_pair's_order": {"agree": 0, "disagree": 0, "too_close_to_tell": 1}, "mean_difference": -0.005, "mean_absolute_difference_as_percent_of_the_mean_size": 2.8, "mean_absolute_difference_in_changes_between_members_as_percent_of_their_mean_size": null}}}, {"quantity": "the largest rise on the whole way from the reactants to the products, any desorption included, in eV", "methods_and_checks": ["Plane-wave PAW DFT on slabs in the DFT code, with no zero-point terms. A learned potential proposed the structures, r²SCAN+rVV10 converged them, and any other method is a single point on those. This sort of step missed our check against measurements. Against 3 measured activation energies of hydrides' and HCl's sticking on Si(001) and Ge(001), with zero-point terms added and the lowest of our mechanisms for each, r²SCAN+rVV10 was off by 0.33 eV on average (98% of their mean size), and too low in each. On the same structures the error was 0.26 eV (77%) in HSE06-D3(BJ), 0.21 eV (62%) in rev-vdW-DF2, 0.19 eV (57%) in RPBE. An apparent activation energy of sticking is only a rough measure of the saddle's energy from the gas. RPBE has no dispersion term, so can put a state that dispersion binds, as it does a large adsorbed molecule, far too high. The methods' agreement is therefore also counted without it."], "members": [{"member": "Ge, at whichever two nearby dimer atoms give the lowest path (bare Ge and bare Ge)", "note": "Its own record lists a doubt.", "r²SCAN+rVV10": 0.19, "HSE06-D3(BJ)": 0.2, "rev-vdW-DF2": 0.16, "RPBE": 0.47}, {"member": "Si, at whichever two nearby dimer atoms give the lowest path (bare Si and bare Si)", "note": "Its own record lists a doubt.", "r²SCAN+rVV10": 0.17, "HSE06-D3(BJ)": 0.15, "rev-vdW-DF2": 0.12, "RPBE": 0.43}], "agreement": {"margin": 0.03, "all methods but RPBE": {"on_each_member's_sign": {"agree": 2, "disagree": 0}, "on_each_pair's_order": {"agree": 0, "disagree": 0, "too_close_to_tell": 1}}, "all methods": {"on_each_member's_sign": {"agree": 2, "disagree": 0}, "on_each_pair's_order": {"agree": 0, "disagree": 0, "too_close_to_tell": 1}}, "HSE06-D3(BJ) against r²SCAN+rVV10": {"on_each_member's_sign": {"agree": 2, "disagree": 0}, "on_each_pair's_order": {"agree": 0, "disagree": 0, "too_close_to_tell": 1}, "mean_difference": -0.005, "mean_absolute_difference_as_percent_of_the_mean_size": 8.3, "mean_absolute_difference_in_changes_between_members_as_percent_of_their_mean_size": null}, "rev-vdW-DF2 against r²SCAN+rVV10": {"on_each_member's_sign": {"agree": 2, "disagree": 0}, "on_each_pair's_order": {"agree": 0, "disagree": 0, "too_close_to_tell": 1}, "mean_difference": -0.04, "mean_absolute_difference_as_percent_of_the_mean_size": 22.2, "mean_absolute_difference_in_changes_between_members_as_percent_of_their_mean_size": null}, "RPBE against r²SCAN+rVV10": {"on_each_member's_sign": {"agree": 2, "disagree": 0}, "on_each_pair's_order": {"agree": 0, "disagree": 0, "too_close_to_tell": 1}, "mean_difference": 0.27, "mean_absolute_difference_as_percent_of_the_mean_size": 150.0, "mean_absolute_difference_in_changes_between_members_as_percent_of_their_mean_size": null}}}, {"quantity": "the saddle's energy from the gas, in eV", "methods_and_checks": ["Plane-wave PAW DFT on slabs in the DFT code, with no zero-point terms. A learned potential proposed the structures, r²SCAN+rVV10 converged them, and any other method is a single point on those. This sort of step missed our check against measurements. Against 3 measured activation energies of hydrides' and HCl's sticking on Si(001) and Ge(001), with zero-point terms added and the lowest of our mechanisms for each, r²SCAN+rVV10 was off by 0.33 eV on average (98% of their mean size), and too low in each. On the same structures the error was 0.26 eV (77%) in HSE06-D3(BJ), 0.21 eV (62%) in rev-vdW-DF2, 0.19 eV (57%) in RPBE. An apparent activation energy of sticking is only a rough measure of the saddle's energy from the gas. RPBE has no dispersion term, so can put a state that dispersion binds, as it does a large adsorbed molecule, far too high. The methods' agreement is therefore also counted without it."], "members": [{"member": "Ge, at whichever two nearby dimer atoms give the lowest path (bare Ge and bare Ge)", "note": "Its own record lists a doubt.", "r²SCAN+rVV10": -0.27, "HSE06-D3(BJ)": -0.45, "rev-vdW-DF2": -0.27, "RPBE": 0.47}, {"member": "Si, at whichever two nearby dimer atoms give the lowest path (bare Si and bare Si)", "note": "Its own record lists a doubt.", "r²SCAN+rVV10": -0.29, "HSE06-D3(BJ)": -0.49, "rev-vdW-DF2": -0.34, "RPBE": 0.43}], "agreement": {"margin": 0.03, "all methods but RPBE": {"on_each_member's_sign": {"agree": 2, "disagree": 0}, "on_each_pair's_order": {"agree": 0, "disagree": 0, "too_close_to_tell": 1}}, "all methods": {"on_each_member's_sign": {"agree": 0, "disagree": 2}, "on_each_pair's_order": {"agree": 0, "disagree": 0, "too_close_to_tell": 1}}, "HSE06-D3(BJ) against r²SCAN+rVV10": {"on_each_member's_sign": {"agree": 2, "disagree": 0}, "on_each_pair's_order": {"agree": 0, "disagree": 0, "too_close_to_tell": 1}, "mean_difference": -0.19, "mean_absolute_difference_as_percent_of_the_mean_size": 67.9, "mean_absolute_difference_in_changes_between_members_as_percent_of_their_mean_size": null}, "rev-vdW-DF2 against r²SCAN+rVV10": {"on_each_member's_sign": {"agree": 2, "disagree": 0}, "on_each_pair's_order": {"agree": 0, "disagree": 0, "too_close_to_tell": 1}, "mean_difference": -0.025, "mean_absolute_difference_as_percent_of_the_mean_size": 8.9, "mean_absolute_difference_in_changes_between_members_as_percent_of_their_mean_size": null}, "RPBE against r²SCAN+rVV10": {"on_each_member's_sign": {"agree": 0, "disagree": 2}, "on_each_pair's_order": {"agree": 0, "disagree": 0, "too_close_to_tell": 1}, "mean_difference": 0.73, "mean_absolute_difference_as_percent_of_the_mean_size": 260.7, "mean_absolute_difference_in_changes_between_members_as_percent_of_their_mean_size": null}}}, {"quantity": "the adsorption energy, in eV", "methods_and_checks": ["Plane-wave PAW DFT on slabs in the DFT code, with no zero-point terms. A learned potential proposed the structures, r²SCAN+rVV10 converged them, and any other method is a single point on those. This sort of step missed our check against measurements. Against 3 measured activation energies of hydrides' and HCl's sticking on Si(001) and Ge(001), with zero-point terms added and the lowest of our mechanisms for each, r²SCAN+rVV10 was off by 0.33 eV on average (98% of their mean size), and too low in each. On the same structures the error was 0.26 eV (77%) in HSE06-D3(BJ), 0.21 eV (62%) in rev-vdW-DF2, 0.19 eV (57%) in RPBE. An apparent activation energy of sticking is only a rough measure of the saddle's energy from the gas. RPBE has no dispersion term, so can put a state that dispersion binds, as it does a large adsorbed molecule, far too high. The methods' agreement is therefore also counted without it."], "members": [{"member": "Ge, at whichever two nearby dimer atoms give the lowest path (bare Ge and bare Ge)", "note": "Its own record lists a doubt.", "r²SCAN+rVV10": -0.46, "HSE06-D3(BJ)": -0.65, "rev-vdW-DF2": -0.43, "RPBE": 0.29}, {"member": "Si, at whichever two nearby dimer atoms give the lowest path (bare Si and bare Si)", "note": "Its own record lists a doubt.", "r²SCAN+rVV10": -0.45, "HSE06-D3(BJ)": -0.65, "rev-vdW-DF2": -0.47, "RPBE": 0.26}], "agreement": {"margin": 0.03, "all methods but RPBE": {"on_each_member's_sign": {"agree": 2, "disagree": 0}, "on_each_pair's_order": {"agree": 0, "disagree": 0, "too_close_to_tell": 1}}, "all methods": {"on_each_member's_sign": {"agree": 0, "disagree": 2}, "on_each_pair's_order": {"agree": 0, "disagree": 0, "too_close_to_tell": 1}}, "HSE06-D3(BJ) against r²SCAN+rVV10": {"on_each_member's_sign": {"agree": 2, "disagree": 0}, "on_each_pair's_order": {"agree": 0, "disagree": 0, "too_close_to_tell": 1}, "mean_difference": -0.195, "mean_absolute_difference_as_percent_of_the_mean_size": 42.9, "mean_absolute_difference_in_changes_between_members_as_percent_of_their_mean_size": null}, "rev-vdW-DF2 against r²SCAN+rVV10": {"on_each_member's_sign": {"agree": 2, "disagree": 0}, "on_each_pair's_order": {"agree": 0, "disagree": 0, "too_close_to_tell": 1}, "mean_difference": 0.005, "mean_absolute_difference_as_percent_of_the_mean_size": 5.5, "mean_absolute_difference_in_changes_between_members_as_percent_of_their_mean_size": null}, "RPBE against r²SCAN+rVV10": {"on_each_member's_sign": {"agree": 0, "disagree": 2}, "on_each_pair's_order": {"agree": 0, "disagree": 0, "too_close_to_tell": 1}, "mean_difference": 0.73, "mean_absolute_difference_as_percent_of_the_mean_size": 160.4, "mean_absolute_difference_in_changes_between_members_as_percent_of_their_mean_size": null}}}]}